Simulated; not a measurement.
{"formula": "Hf6Zr2N", "space_group": "Fm-3m", "property": "Bader charges", "method": {"name": "r²SCAN, with Bader's analysis of the density", "program": "our DFT code", "known_error": "In our tests on over 100 crystals, our DFT code's and VASP's mean charges of an element differed by 0.01 e in the median, and by about 0.3 e at most, in perchlorates, where our DFT code's match a calculation with all the electrons."}, "notes": ["A Bader charge is not an oxidation state: in a salt it's usually smaller, and in an alloy it also counts how the atoms share the space.", "Our own script averages the atoms' charges, and gives any maximum of the density on a bond between two like atoms of a non-metal or metalloid to those atoms.", "Electrons between the atoms, as in an electride, count as an atom's unless the density has a maximum there.", "The values leave out spin–orbit coupling."], "structure": {"cell": {"a": 9.01}, "sites": [["Hf", "24e", 0.2503, 0, 0], ["Zr", "8c", 0.25, 0.25, 0.25], ["N", "4a", 0, 0, 0]], "relaxed_in": "r²SCAN", "starting_structure": "a calculated one from the Alexandria database"}, "values": {"mean_charges_e": {"Hf": 0.29, "Zr": 0.17, "N": -2.08}, "mean_basin_volumes_Å3": {"Hf": 21.3, "Zr": 21.3, "N": 12.2}}, "ground_state": {"method": "r²SCAN", "program": "our DFT code", "energy_above_hull_meV_per_atom": 97, "magnetic_order": "none"}, "run_times": {"this_property": ["Our DFT code, r²SCAN single point with Bader charges (9 atoms, 8×8×8 k-mesh): 41 s on 4 vCPUs (AMD EPYC)."]}}